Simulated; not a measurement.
{"formula": "TlGaSe2", "space_group": "C2/c", "property": "relaxed structure and ground state", "method": {"name": "PBE0", "program": "dft", "in_general": "The crystal is relaxed with density functional theory in a plane-wave PAW code, using PBE0, a hybrid functional with a quarter of exact exchange, with spin. DFT starts from a learned potential's guess (PET-MAD or PET-OMat) where that lies near the starting structure, and from the starting structure too where the guess goes far. A few collinear magnetic orders are tried wherever a moment survives, and the relaxation keeps the starting symmetry unless such an order lowers it. All this is at 0 K, for perfectly ordered crystals, without zero-point energy, spin–orbit coupling, a Hubbard U or long-range dispersion forces. Here r²SCAN relaxes each crystal first and searches its magnetic orders. PBE0 then relaxes it again on a coarser k-mesh, and its energy is corrected to the usual mesh by the change that r²SCAN shows between the two. In HSE06, where we tested it, that leaves an error of about 2 meV per atom in an insulator, and up to 20 in a metal. Where both functionals give a crystal no moments and a gap of over 0.15 eV, and r²SCAN shows that the coarser mesh displaces its structure, that is corrected in the same way.", "caveats": ["Here k is in the reciprocal axes of the conventional cell. PBE0 is meant for wide gaps. In our tests, those that it put under 5 eV were 0.5 eV too wide on average, though ZnO's and AgCl's were a little too narrow.", "Spin–orbit coupling, which is left out, may narrow this gap. In our tests on 202 insulators with thallium, pooled over methods from PBE and r²SCAN to hybrids and G₀W₀, it took 0.15 eV off the gap in the median, and up to 1.0."]}, "structure": {"cell": {"a": 10.936, "b": 10.866, "c": 16, "beta": 99.55}, "sites": [["Tl", "8f", 0.0605, 0.213, 0.3944], ["Tl", "8f", 0.2397, 0.416, 0.1176], ["Ga", "8f", 0.101, 0.19, 0.6652], ["Ga", "8f", 0.1445, 0.4378, 0.8364], ["Se", "4e", 0, 0.4292, 0.25], ["Se", "4e", 0, 0.9496, 0.25], ["Se", "8f", 0.0514, 0.3057, 0.9297], ["Se", "8f", 0.2148, 0.0737, 0.5734], ["Se", "8f", 0.2422, 0.1868, 0.2489]], "relaxed_in": "PBE0", "starting_structure": "a measured one from the Crystallography Open Database", "before_relaxation": {"space_group": "C2/c", "cell": {"a": 10.779, "b": 10.776, "c": 15.663, "beta": 99.99}, "sites": [["Tl", "8f", 0.0353, 0.1891, 0.386], ["Tl", "8f", 0.2156, 0.4377, 0.1136], ["Ga", "8f", 0.1, 0.191, 0.662], ["Ga", "8f", 0.145, 0.438, 0.839], ["Se", "4e", 0, 0.426, 0.25], ["Se", "4e", 0, 0.946, 0.25], ["Se", "8f", 0.048, 0.312, 0.938], ["Se", "8f", 0.207, 0.062, 0.571], ["Se", "8f", 0.238, 0.19, 0.248]]}}, "values": {"volume_Å3_per_atom": 29.29, "density_g_per_cm3": 6.12, "formation_energy_eV_per_atom": -0.693, "band_gap_eV": 2.76, "least_direct_gap_eV": 2.81, "magnetic_order": "none"}, "measured": ["Measured at an unlisted temperature: a = 10.779 Å, b = 10.776 Å, c = 15.663 Å and β = 99.99° (Johnsen et al., Chemistry of Materials, 2011; COD 4000782). The relaxed volume is 4.6% larger. In the measured cell, the relaxed fractional coordinates put the farthest atom 0.38 Å from its measured place. One Tl atom's nearest neighbours in the measured crystal include Se at 3.31 Å, and in the relaxed one those two lie 3.71 Å apart, while another Se has come from 3.84 to 3.35 Å."], "notes_on_the_results": {"notes": ["Relaxed TlGaSe₂: space group C2/c, 32 atoms in the primitive cell, 29.29 Å³ per atom, 6.12 g/cm³", "Neighbours: Tl1 has 7 Se at 3.28 to 3.71 Å [1 more Se at 4.42 Å]. Tl2 has 7 Se at 3.26 to 3.64 Å. Ga1 and Ga2 have 4 Se at 2.40 to 2.43 Å [GaSe₄ tetrahedron, angles 104 to 115°]. Se1 and Se5 have 2 Ga at 2.40 to 2.42 Å (105 to 106° apart) and 4 Tl at 3.26 to 3.71 Å. Se2 has 2 Ga at 2.42 Å (102° apart) and 4 Tl (2 at 3.27 and 2 at 3.67 Å). Se3 and Se4 have 2 Ga at 2.41 to 2.43 Å (104 to 107° apart) and 3 Tl at 3.35 to 3.61 Å. The shortest Ga–Ga distance is 3.77 Å, Tl–Ga 3.80 Å and Tl–Tl 3.92 Å.", "DFT ends in this structure both from the starting structure and from a learned potential's guess. Those two relaxations were in r²SCAN, from whose result PBE0 went on.", "Formation energy: −0.693 eV per atom, from hcp Tl (space group P6_3/mmc), α-Ga (space group Cmce) and trigonal Se (space group P3_121).", "Magnetism: no moments.", "r²SCAN had relaxed the crystal to 28.62 Å³ per atom.", "Band gap (PBE0): 2.76 eV, indirect, from Γ to a point near k = (0, 0.25, 0). At their nearest, the two edges' k-points lie 0.14 Å⁻¹ apart. The least direct gap is 2.81 eV, at Γ. Spin–orbit coupling, which is left out, may narrow this gap. In our tests on 202 insulators with thallium, pooled over methods from PBE and r²SCAN to hybrids and G₀W₀, it took 0.15 eV off the gap in the median, and up to 1.0. On this structure r²SCAN's gap is 1.84 eV, and its least direct gap is 1.88 eV. Here k is in the reciprocal axes of the conventional cell. PBE0 is meant for wide gaps. In our tests, those that it put under 5 eV were 0.5 eV too wide on average, though ZnO's and AgCl's were a little too narrow."]}, "run_times": {"this_calculation": ["The learned potential PET-MAD, first guess at the structure, which DFT may not use (32 atoms): 17 s on 4 vCPUs (Intel Xeon).", "r²SCAN single point, 3 runs (32 atoms): from 16 s (48 k-points) to 24 s (16 k-points, spin-polarised) on 16 vCPUs (AMD EPYC), summing to 60 s.", "r²SCAN single point (32 atoms, 9 k-points): 13 s on 4 vCPUs (AMD EPYC).", "r²SCAN relaxation, 4 runs (32 atoms): from 18 s (9 k-points, 7 steps) to 1.9 min (16 k-points, 10 steps) on 16 vCPUs (AMD EPYC), summing to 3.5 min.", "PBE0 relaxation (32 atoms, 9 k-points, 7 steps): 2.1 min on 32 vCPUs (AMD EPYC).", "r²SCAN single point with band energies, 4 runs (32 atoms, 16 k-points): from 11 s (bands at 8 k-points) to 93 s (bands at 41 k-points) on 16 vCPUs, summing to 3.4 min.", "PBE0 single point with band energies (32 atoms, 9 k-points, bands at 1 k-point): 56 s on 32 vCPUs (AMD EPYC).", "Together these used 3.7 vCPU-hours."]}}